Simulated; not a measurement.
{"formula": "Sr3SiO", "space_group": "Pnma", "property": "point defect", "of": {"defect": "F on O's site"}, "method": {"name": "r²SCAN+rVV10 supercell at one k-point, searched from several starting structures in PBEsol, corrected for its size, and set against HSE06's band edges", "program": "VASP 6.6.1, with our DFT code for the band edges and the permittivity, and pydefect 0.10.1 for the correction", "known_error": "Twenty donors' levels were 0.15 eV from measured ones on average, but the seven deeper than 0.1 eV were 0.4 off and the worst 1.4; formation energies were 0.5 eV off for Schottky and Frenkel pairs, nearly all in halides, and a like calculation of neutral oxygen vacancies was 0.8 eV off."}, "notes": ["Charges from +1 to −1 were calculated, in a supercell of 60 atoms whose images lie 10.0 Å apart. There, at one mean-value k-point, away from Γ, VASP relaxed eight defect structures with PBEsol, and then, with r²SCAN+rVV10, the best at each charge that the defect held. A relaxation stops, often at its first step in the second functional, once it is predicted to gain under 4 meV more in the first or 8 meV in the second, and that gain is counted. One that runs out of steps may have up to 50 meV left. The size correction (after Kumagai and Oba) uses a static permittivity of 24 to 28 by axis, from our DFT code's perturbation theory with r²SCAN. That functional gives this crystal a direct gap of only 0.50 eV, so the permittivity is a rough one, from a coarse k-mesh that avoids the points of high symmetry.", "F₂ and O₂ are taken as no richer than at 1000 K and 1 bar, and all else is at 0 K.", "Only the nearest neighbours are listed, so longer bonds may be left out."], "caution": "Some of these results are doubtful; see the notes after them.", "structure": {"cell": {"a": 7.099, "b": 10.046, "c": 7.103}, "sites": [["Sr", "4c", 0.0069, 0.25, 0.0559], ["Sr", "8d", 0.2237, 0.0289, 0.7234], ["Si", "4c", 0.4811, 0.25, -0.0042], ["O", "4a", 0, 0, 0]], "relaxed_in": "r²SCAN+rVV10", "starting_structure": "a measured one from the Crystallography Open Database"}, "values": {"host_band_gap_eV": 0.7, "stable_charges": [1, 0], "transition_levels": [{"charges": "+1/0", "above_valence_band_eV": 0.7, "below_conduction_band_eV": 0.01, "kind": "shallow donor"}], "formation_energy_with_fermi_level_at_valence_band_top_eV": {"+1": 0.02, "0": 0.71}, "formation_energy_with_fermi_level_in_mid_gap_eV": 0.37, "growth_for_these_energies": {"favours_the_defect": "most", "chemical_potentials_from_elements_at_0_K_eV": {"F": -6.42, "O": -6.2}, "in_equilibrium_with": ["elemental Sr", "solid Sr₂Si from the Materials Project", "solid SrF₂ from the Materials Project"]}}, "ground_state": {"method": "r²SCAN+rVV10", "program": "our DFT code", "energy_above_hull_meV_per_atom": 0, "magnetic_order": "none"}, "notes_on_the_results": {"notes": ["Aligned by the mean electrostatic potential, HSE06's valence-band top lies 0.18 eV below r²SCAN+rVV10's, and its conduction-band bottom 0.06 eV above r²SCAN+rVV10's, whose gap is 0.47 eV with the supercell's settings. Unless it is said below, a deep level stays put while those edges move, so its depth changes by that edge's shift.", "The level (+1/0) is shallow: no deeper state of its electron was found by a search that began in PBEsol, and a hydrogen-like model with a calculated band mass of 0.23 free-electron masses binds it by under 0.01 eV.", "At a charge of +1, it has 6 Sr at 2.63 Å, where O had 6 Sr at 2.54 Å.", "At a charge of −1 the extra electrons spread widely from each of the search's usual starting structures that settled in PBEsol, whose conduction band lies too low. So four distorted starting structures were relaxed again at a k-point where that band lies 0.38 eV higher. None gave a settled structure with those electrons localised in the gap. A DX centre isn't ruled out.", "The remaining notes are on the crystal's structure and ground state.", "In r²SCAN+rVV10, a gap as narrow as this crystal's is often half the real one, or less."]}, "run_times": {"this_property": ["Our DFT code, r²SCAN single point, 2 runs (20 atoms): 13 s (24 k-points) and 24 s (72 k-points) on 4 vCPUs (AMD EPYC).", "Our DFT code, r²SCAN single point with band energies (20 atoms, 54 k-points, bands at 74 k-points): 15 s on 16 vCPUs (AMD EPYC).", "Our DFT code, r²SCAN single point with band energies, 2 runs (20 atoms): 17 s (54 k-points, bands at 5 k-points) and 17 s (32 k-points, bands at 4 k-points) on 4 vCPUs (AMD EPYC).", "Our DFT code, HSE06 single point (20 atoms, 32 k-points): 62 s on 32 vCPUs (AMD EPYC).", "Our DFT code, r²SCAN DFPT permittivity and Born charges with their ground state (20 atoms, 3×3×3 k-mesh): 3.2 min on 16 vCPUs (AMD EPYC).", "Our DFT code, r²SCAN DFPT Γ-point phonons with their ground state (20 atoms, 3×3×3 k-mesh): 28 min on 16 vCPUs (AMD EPYC).", "pydefect, finite-size charge corrections, 7 runs: 2 to 3 s each on 4 vCPUs (AMD EPYC), summing to 19 s.", "Its runs, timed or not, include those on the perfect crystal, and any on an element, but not those behind its hull of competing phases."]}}